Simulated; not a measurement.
{"formula": "Ti2AlC", "space_group": "P6_3/mmc", "property": "Bader charges", "method": {"name": "r²SCAN, with Bader's analysis of the density", "program": "our DFT code", "known_error": "In our tests on over 100 crystals, our DFT code's and VASP's mean charges of an element differed by 0.01 e in the median, and by about 0.3 e at most, in perchlorates, where our DFT code's match a calculation with all the electrons."}, "notes": ["A Bader charge is not an oxidation state: in a salt it's usually smaller, and in an alloy it also counts how the atoms share the space.", "Our own script averages the atoms' charges, and gives any maximum of the density on a bond between two like atoms of a non-metal or metalloid to those atoms.", "Electrons between the atoms, as in an electride, count as an atom's unless the density has a maximum there."], "values": {"mean_charges_e": {"Ti": 1.45, "Al": -0.83, "C": -2.07}, "mean_basin_volumes_Å3": {"Ti": 10.0, "Al": 22.5, "C": 12.9}}, "structure": {"cell": {"a": 3.055, "c": 13.717}, "sites": [["Ti", "4f", "1/3", "2/3", 0.5834], ["Al", "2c", "1/3", "2/3", 0.25], ["C", "2a", 0, 0, 0]], "relaxed_in": "r²SCAN", "starting_structure": "a calculated one from the Materials Project"}, "ground_state": {"method": "r²SCAN", "program": "our DFT code", "energy_above_hull_meV_per_atom": 0, "magnetic_order": "none"}, "run_times": {"this_property": ["Our DFT code, r²SCAN single point with Bader charges (8 atoms, 1,024 k-points): 24 s on 4 vCPUs (AMD EPYC)."]}}